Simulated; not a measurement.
{"formula": "Zn2VN3", "space_group": "Cmc2_1", "property": "point defect", "of": {"defect": "V on Zn's site"}, "method": {"name": "r²SCAN supercell at one k-point, searched from several starting structures in PBEsol, relaxed in VASP, given its energies by single points in our DFT code, corrected for its size, and set against HSE06's band edges", "program": "VASP 6.6.1 for the supercells' structures, with our DFT code for their energies, our DFT code for the band edges and the permittivity, and pydefect 0.10.1 for the correction", "known_error": "This sort of defect wasn't checked systematically, but donors' levels deeper than 0.1 eV were 0.4 eV from measured ones on average, and anion vacancies' 0.6 eV; formation energies were 0.5 eV off for Schottky and Frenkel pairs, nearly all in halides, and a like calculation of neutral oxygen vacancies was 0.8 eV off. All those tests but the oxygen vacancies' had VASP's energies for the supercells, and not our DFT code's. The cells weren't relaxed again in our DFT code, which would usually change the energies only slightly. A capture's relaxation and emission peak are more sensitive to that."}, "notes": ["Charges from +3 to −1 were calculated, in a supercell of 72 atoms whose images lie 9.5 Å apart. There, at one mean-value k-point, away from Γ, VASP relaxed 22 defect structures with PBEsol, and then, with r²SCAN, the best at each charge that the defect held. A relaxation stops, often at its first step in the second functional, once it is predicted to gain under 4 meV more in the first or 8 meV in the second, and that gain is counted. One that runs out of steps may have up to 50 meV left. The size correction (after Kumagai and Oba) uses a static permittivity of 14.6 to 17.3 by axis.", "Where V has a partly filled d or f shell, its levels are less sure, since r²SCAN misplaces such a shell.", "Only the nearest neighbours are listed, so longer bonds may be left out.", "The remaining notes are on the crystal's structure and ground state.", "The gap in r²SCAN is typically 20 to 30% too narrow, by our tests."], "caution": "Some of these results are doubtful; see the notes after them.", "values": {"host_band_gap_eV": 2.35, "stable_charges": [3, 2, 1, 0], "further_charges_may_be_stable": true, "transition_levels": [{"charges": "+3/+2", "above_valence_band_eV": 1.14, "below_conduction_band_eV": 1.21}, {"charges": "+2/+1", "above_valence_band_eV": 1.5, "below_conduction_band_eV": 0.84}, {"charges": "+1/0", "above_valence_band_eV": null, "below_conduction_band_eV": null}], "formation_energy_with_fermi_level_at_valence_band_top_eV": {"+3": -3.3, "+2": -2.16, "+1": -0.65, "0": null}, "formation_energy_with_fermi_level_in_mid_gap_eV": 0.19, "growth_for_these_energies": {"chemical_potentials_from_elements_at_0_K_eV": {"V": -2.28, "Zn": 0.0}, "in_equilibrium_with": ["elemental Zn", "solid VN from the Materials Project"]}, "unpaired_electrons": {"+3": 0, "+2": 1, "+1": 2}, "capture_of_a_carrier": {"charge_before": 3, "captures": "electron", "zero_phonon_line_eV": 1.21, "relaxation_energy_eV": 0.29, "mean_phonon_energy_meV": 79, "huang_rhys_factor": null, "classical_barrier_to_nonradiative_capture_eV": null, "emission_peak_if_radiative_eV": 0.91, "emission_width_at_300_K_eV": 0.38}}, "structure": {"cell": {"a": 9.475, "b": 5.555, "c": 5.225}, "sites": [["Zn", "8b", 0.1665, 0.1642, 0], ["V", "4a", 0, 0.337, 0.4885], ["N", "4a", 0, 0.3548, 0.8453], ["N", "8b", 0.1524, 0.1803, 0.3869]], "relaxed_in": "r²SCAN", "starting_structure": "a calculated one from the Materials Project"}, "ground_state": {"method": "r²SCAN", "program": "our DFT code", "energy_above_hull_meV_per_atom": 0, "magnetic_order": "none"}, "notes_on_the_results": {"notes": ["Aligned by the mean electrostatic potential, HSE06's valence-band top lies 0.55 eV below r²SCAN's, and its conduction-band bottom 0.35 eV above r²SCAN's, whose gap is 1.44 eV with the supercell's settings. Unless it is said below, a deep level stays put while those edges move, so its depth changes by that edge's shift.", "The formation energies and levels are from single points in our DFT code with r²SCAN, at the same k-point, on the structures that VASP relaxed: the perfect cell's and the defect's at charges of +3, +2, +1, 0 and −1. The elements' energies are our DFT code's too, as the chemical potentials are. The structures, the spins, the orbitals that decide which states count, the band masses and the relaxation that follows a capture are VASP's. So are r²SCAN's own gap and band edges above.", "The level (+1/0) isn't given: a further electron may well be held like the one before it, but this method can't show how deeply. It isn't known whether the defect can turn negative.", "At a charge of +3, it has 4 N at 1.83 to 1.87 Å, where Zn had 4 N at 2.01 to 2.06 Å. At a charge of +2, with one unpaired electron and 66% of the atoms' spin on one V, it has 4 N at 1.87 to 1.93 Å, where Zn had 4 N at 2.01 to 2.06 Å. At a charge of +1, with two unpaired electrons and 60% of the atoms' spin on one V, it has 4 N at 1.90 to 1.95 Å, where Zn had 4 N at 2.01 to 2.06 Å.", "By these energies the crystal can't form from N₂ at 1000 K and 1 bar (−1.03 eV for N), so the growth that needs the least of that gas is taken, whether or not it is the best.", "At a charge of +3 the defect can capture an electron from the conduction-band bottom, which frees 1.21 eV. The atoms then move, by 0.9 amu^½ Å in mass-weighted distance, and give 0.29 eV to phonons, so the emission peaks at 0.91 eV. Of that relaxation, 0.10 eV is the correction for the cell's size, mostly for the ions' polarisation beyond it. The motion and its forces are only those within the cell. By the forces that set off that motion, the phonons' mean energy is 79 meV. That makes the band 0.36 eV wide at half its height in the cold, and 0.38 eV at 300 K. The classical barrier to capture and the Huang–Rhys factor are too sensitive to the small forces that were left on the initial structure to be given. Any error in HSE06's gap passes into these energies. Stiff modes rule the phonons' mean energy, so a Huang–Rhys factor made from it would be a lower bound. This isn't the light of a transition within V's own d or f shells, which wasn't calculated. In our tests in GaN, this method's emission peaks were 0.15 to 0.9 eV too low.", "These further numbers aren't settled. By r²SCAN's own states, at +3, +2, +1, 0 and −1, (+1/0) lies 0.10 eV inside the conduction band. A carrier in a wide orbital is counted from its band edge there, and moves with it from r²SCAN to HSE06. The energy of so spread an electron depends on the cell. At its one k-point, the perfect crystal's lowest empty level lies 0.26 eV above the conduction-band bottom.", "These numbers aren't settled, and are only for information. With the Fermi level at the valence-band top, the formation energy came out at 1.65 eV or less at a charge of 0. A bound isn't a run's energy, but that of the next charge with a weakly bound carrier added.", "With the Fermi level at the valence-band top, the formation energy is 4.44 eV at a charge of −1. By these runs that charge is never stable, and in a larger cell the defect may not keep it.", "With the Fermi level less than 1.10 eV above the valence-band top its energy is below zero, so it would form until it had pushed the Fermi level back."]}, "run_times": {"this_property": ["Our DFT code, r²SCAN single point (12 atoms, 72 k-points): 14 s on 4 vCPUs (Intel Xeon).", "Our DFT code, HSE06 single point with band energies (12 atoms, 5×5×5 k-mesh, bands at 5 k-points): 86 s on 16 vCPUs (AMD EPYC).", "Our DFT code, r²SCAN single point with band energies (12 atoms, 126 k-points, bands at 4 k-points): 11 s on 4 vCPUs (Intel Xeon 6975P-C).", "Our DFT code, r²SCAN DFPT Γ-point phonons, permittivity and Born charges with their ground state (12 atoms, 5×5×5 k-mesh, further k-points of its own for the field's response): 2.1 min on 4 vCPUs (Intel Xeon 6975P-C).", "pydefect, finite-size charge corrections, 25 runs: 2 to 3 s each on 4 vCPUs, summing to 54 s.", "Our DFT code, r²SCAN single point, 6 runs (72 atoms, 1 k-point): from 16 s to 57 s (spin-polarised, charged cell) on 4 vCPUs (Intel Xeon), summing to 4.2 min.", "Its runs, timed or not, include those on the perfect crystal, and any on an element, but not those behind its hull of competing phases."]}}